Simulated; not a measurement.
{"formula": "K4CeY3S8", "space_group": "R-3m", "property": "Bader charges", "method": {"name": "r²SCAN+rVV10, with Bader's analysis of the density", "program": "our DFT code", "known_error": "In our tests on over 100 crystals, our DFT code's and VASP's mean charges of an element differed by 0.01 e in the median, and by about 0.3 e at most, in perchlorates, where our DFT code's match a calculation with all the electrons."}, "notes": ["A Bader charge is not an oxidation state: in a salt it's usually smaller, and in an alloy it also counts how the atoms share the space.", "Our own script averages the atoms' charges, and gives any maximum of the density on a bond between two like atoms of a non-metal or metalloid to those atoms.", "The remaining notes are on the crystal's structure and ground state.", "r²SCAN leaves the 4f electron of trivalent Ce at the Fermi level, which can make an insulator a metal. A partly filled 4f shell has several states in r²SCAN, and a calculation can end in one that is up to 0.1 eV per atom above the lowest.", "Beside the open 4f shell of trivalent Ce, Eu or Yb, the gap in r²SCAN+rVV10 usually opens at the 4f levels, and was 4 to 8 times too narrow in our tests on five oxides.", "r²SCAN+rVV10 can choose the wrong magnetic order, or give one to a crystal that really has none."], "caution": "The crystal's structure or ground state is in some doubt; see the notes after the results.", "structure": {"cell": {"a": 8.149, "c": 21.798}, "sites": [["K", "3a", 0, 0, 0], ["K", "9e", 0.5, 0, 0], ["Ce", "3b", 0, 0, 0.5], ["Y", "9d", 0.5, 0, 0.5], ["S", "6c", 0, 0, 0.2346], ["S", "18h", 0.1624, 0.8376, 0.0979]], "relaxed_in": "r²SCAN+rVV10", "starting_structure": "a calculated one from the Alexandria database"}, "values": {"mean_charges_e": {"K": 0.8, "Ce": 1.87, "Y": 2.04, "S": -1.4}, "mean_basin_volumes_Å3": {"K": 20.8, "Ce": 20.1, "Y": 14.7, "S": 33.8}}, "ground_state": {"method": "r²SCAN+rVV10", "program": "our DFT code", "energy_above_hull_meV_per_atom": 5, "magnetic_order": "ferromagnetic", "kind_of_order_is_decided_in_this_method": false}, "notes_on_the_results": {"notes": ["The remaining notes are on the crystal's structure and ground state.", "The magnetic order is undecided, since the lowest states are too close to rank with confidence. The spins lie 8.1 Å or more apart and hardly couple, so they would be paramagnetic at all but the lowest temperatures."]}, "run_times": {"this_property": ["Our DFT code, r²SCAN+rVV10 single point with Bader charges (16 atoms, 128 k-points, spin-polarised): 37 s on 16 vCPUs (Intel Xeon)."]}}